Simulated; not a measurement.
{"material": "amorphous Ba₀.₆Zr₀.₄O₁.₄ on GaN", "family": "amorphous insulators on GaN and silicon carbide", "design": {"channel": "GaN", "host": "Ba", "guest": "Zr", "share": 0.4, "nitrogen": 0}, "what": "one cell of amorphous Ba₀.₆Zr₀.₄O₁.₄", "formula": "Ba24Zr16O56", "method": "Quenched from the melt with the learned potential PET-MAD, which also gave the vibrations, and relaxed with its cell in r²SCAN (our DFT code). The gap with vibrations is from one snapshot, so its difference from the gap at rest is noisy. A gap is at Γ. It passes over one filled level for every 20 anions, and up to as many empty ones that are spread over fewer than ten atoms. The optical permittivity is from r²SCAN in VASP.", "check_against_measurements": {"summary": "Barriers for holes were compared with 18 photoemission values from three groups, mostly of simple oxides on GaN. A change of insulator within one group's values was 0.63 eV off, against 1.03 eV for predicting no change, but among the metal oxides alone it was hardly better than predicting no change. Barriers for electrons failed the same check (1.6 eV off, no better than no change), and oxynitrides, the interface's own dipole and the other properties are unchecked.", "properties": {"barrier for holes": {"bar": "missed, with an error in a change of 0.63 eV, where 0.5 was allowed and predicting no change gives 1.03", "least_change_taken_as_resolved": "0.65 eV"}}, "failed": {"barrier for electrons": "an error in a change of 1.63 eV, against a bar of 0.50 and 1.60 for predicting no change"}}, "known_limit": "Against 12 measured cases on GaN and SiC, ten of this method's conduction edges were within about 0.8 eV, as often high as low. MgO's was about 3 eV too low, and that of an oxide of Al and Ti 1.5 eV too high. So a change in the barrier for electrons between insulators was no better than predicting none.", "caveats": ["By our own rule, a cell is partly crystallised if its cations' strongest Bragg peak is over half a perfect crystal's. Glassy ones have 0.15 to 0.4 of it, and some lie between.", "The hybrid's gaps of these glasses can miss those of real films by about 2 eV either way. Silica's is 9.9 eV against a measured 8.9 (Afanas'ev and Stesmans, 2000), and MgO's barriers on GaN are 2.3 eV for holes and 0.1 for electrons, against a measured 1.2 and 2.8 (Supardan and colleagues, 2019)."], "quench_ps": 13.8, "partly_crystallised": false, "density_g_cm3": 5.092, "optical_permittivity_zz": 3.537, "gap_ev": {"r2scan": 3.553, "hse06": 4.466, "dielectric_dependent_pbe0": 5.468, "dielectric_dependent_pbe0_with_vibrations": 5.297}, "cations": {"Ba": {"anions_around": 5.917, "median_bond_angstrom": 2.704}, "Zr": {"anions_around": 5.188, "median_bond_angstrom": 2.07}}, "largest_force_left_ev_angstrom": 0.03, "structure_from_learned_potential": {"lattice_angstrom": [[12.344, 0.0, 0.0], [0.0, 12.344, 0.0], [0.0, 0.0, 12.344]], "sites_fractional": [["O", 0.3332, 0.8361, 0.5519], ["Ba", 0.6647, 0.094, 0.3214], ["Zr", 0.2455, 0.0572, 0.2817], ["O", 0.1137, 0.1226, 0.2225], ["Ba", 0.8164, 0.847, 0.0925], ["Ba", 0.9559, 0.0721, 0.4091], ["O", 0.7891, 0.5595, 0.7226], ["O", 0.4112, 0.2446, 0.6264], ["O", 0.3831, 0.3202, 0.0966], ["O", 0.0175, 0.2091, 0.566], ["Ba", 0.4788, 0.9472, 0.7328], ["O", 0.0198, 0.7931, 0.1581], ["Zr", 0.192, 0.894, 0.5033], ["O", 0.0293, 0.7381, 0.7325], ["Zr", 0.2569, 0.9191, 0.9081], ["Ba", 0.3399, 0.1909, 0.9291], ["Ba", 0.5211, 0.9811, 0.0662], ["O", 0.2761, 0.8853, 0.2368], ["Ba", 0.6386, 0.5037, 0.354], ["O", 0.0657, 0.5021, 0.8993], ["Zr", 0.7395, 0.4628, 0.6091], ["Ba", 0.4513, 0.3989, 0.7573], ["O", 0.2416, 0.3413, 0.78], ["O", 0.8758, 0.8772, 0.8792], ["O", 0.2728, 0.034, 0.4483], ["Zr", 0.8302, 0.3114, 0.1809], ["O", 0.1367, 0.2559, 0.9861], ["O", 0.81, 0.5047, 0.4742], ["Zr", 0.1079, 0.3531, 0.8644], ["O", 0.9777, 0.301, 0.7882], ["Ba", 0.9196, 0.6934, 0.5363], ["O", 0.5306, 0.7499, 0.776], ["O", 0.6208, 0.3526, 0.9086], ["O", 0.8266, 0.2082, 0.3039], ["O", 0.2152, 0.6576, 0.2648], ["O", 0.9416, 0.0607, 0.7748], ["O", 0.6301, 0.8888, 0.2294], ["O", 0.7611, 0.1767, 0.8172], ["Zr", 0.7371, 0.9435, 0.5662], ["Ba", 0.985, 0.3792, 0.4429], ["Ba", 0.6134, 0.1887, 0.6544], ["Ba", 0.3673, 0.3532, 0.46], ["O", 0.2939, 0.0244, 0.7934], ["O", 0.0933, 0.9147, 0.8862], ["O", 0.6592, 0.7974, 0.5225], ["Zr", 0.681, 0.7932, 0.3541], ["O", 0.5217, 0.3246, 0.3162], ["Ba", 0.2236, 0.1541, 0.6429], ["Zr", 0.136, 0.8043, 0.268], ["O", 0.316, 0.5604, 0.5102], ["O", 0.8153, 0.2565, 0.0316], ["O", 0.8099, 0.096, 0.5787], ["O", 0.4186, 0.8683, 0.9298], ["O", 0.6843, 0.955, 0.7347], ["O", 0.538, 0.1239, 0.8824], ["Ba", 0.1729, 0.3367, 0.1812], ["Ba", 0.0465, 0.0788, 0.0274], ["O", 0.5929, 0.0277, 0.5255], ["O", 0.2517, 0.7439, 0.8868], ["O", 0.7926, 0.3177, 0.6432], ["Ba", 0.481, 0.668, 0.5829], ["O", 0.4269, 0.0628, 0.2407], ["O", 0.1035, 0.9523, 0.6207], ["O", 0.5811, 0.4632, 0.5802], ["Zr", 0.9038, 0.1939, 0.6793], ["O", 0.5865, 0.1921, 0.1133], ["Ba", 0.4052, 0.7201, 0.1939], ["Zr", 0.6617, 0.1996, 0.9581], ["O", 0.9658, 0.3881, 0.2066], ["Zr", 0.0014, 0.8955, 0.7437], ["O", 0.4693, 0.6317, 0.0156], ["O", 0.7816, 0.9342, 0.4024], ["O", 0.1758, 0.4325, 0.3667], ["Zr", 0.7901, 0.0136, 0.8397], ["O", 0.7284, 0.0264, 0.99], ["Ba", 0.1822, 0.5939, 0.7136], ["O", 0.1225, 0.7531, 0.435], ["Zr", 0.4467, 0.2297, 0.2121], ["O", 0.38, 0.5843, 0.7695], ["O", 0.8306, 0.6605, 0.0037], ["O", 0.7915, 0.6944, 0.3074], ["O", 0.8698, 0.8708, 0.6391], ["Ba", 0.5524, 0.451, 0.0683], ["Ba", 0.8342, 0.4255, 0.8861], ["Zr", 0.4146, 0.7003, 0.8803], ["Ba", 0.4557, 0.9306, 0.414], ["O", 0.3019, 0.2198, 0.2981], ["Ba", 0.0423, 0.7076, 0.9464], ["O", 0.7354, 0.442, 0.183], ["O", 0.2547, 0.0244, 0.0292], ["O", 0.1116, 0.9448, 0.356], ["Zr", 0.1892, 0.5817, 0.4205], ["Ba", 0.7361, 0.7314, 0.8128], ["O", 0.5432, 0.6968, 0.3472], ["Ba", 0.9033, 0.5874, 0.1793], ["O", 0.0691, 0.5519, 0.5267]]}, "structure_after_r2scan": {"lattice_angstrom": [[12.338, -0.105, -0.027], [-0.105, 12.708, 0.2], [-0.027, 0.2, 11.758]], "sites_fractional": [["O", 0.3355, 0.8399, 0.5615], ["Ba", 0.6692, 0.0863, 0.3098], ["Zr", 0.2405, 0.0546, 0.2549], ["O", 0.1033, 0.1239, 0.2198], ["Ba", 0.8174, 0.832, 0.1001], ["Ba", 0.9637, 0.0707, 0.4089], ["O", 0.7968, 0.5617, 0.7159], ["O", 0.4105, 0.2345, 0.6303], ["O", 0.3856, 0.3152, 0.0742], ["O", 0.0213, 0.205, 0.5681], ["Ba", 0.4741, 0.9466, 0.7284], ["O", 0.0141, 0.7804, 0.1627], ["Zr", 0.194, 0.8933, 0.5036], ["O", 0.0307, 0.7451, 0.7377], ["Zr", 0.2572, 0.9153, 0.9373], ["Ba", 0.3373, 0.1894, 0.9137], ["Ba", 0.5315, 0.9909, 0.0611], ["O", 0.2784, 0.8805, 0.2397], ["Ba", 0.6269, 0.5114, 0.3494], ["O", 0.0758, 0.499, 0.8965], ["Zr", 0.743, 0.4598, 0.6066], ["Ba", 0.4468, 0.4023, 0.7483], ["O", 0.2356, 0.3447, 0.7543], ["O", 0.8733, 0.877, 0.8861], ["O", 0.2697, 0.0286, 0.4381], ["Zr", 0.825, 0.312, 0.1807], ["O", 0.1382, 0.251, 0.9694], ["O", 0.8074, 0.5097, 0.4642], ["Zr", 0.1064, 0.3556, 0.8482], ["O", 0.9667, 0.3131, 0.782], ["Ba", 0.9201, 0.6929, 0.5447], ["O", 0.5259, 0.7597, 0.7855], ["O", 0.6284, 0.3562, 0.8899], ["O", 0.8271, 0.2061, 0.307], ["O", 0.2125, 0.6563, 0.2591], ["O", 0.9481, 0.0634, 0.7867], ["O", 0.6153, 0.885, 0.2349], ["O", 0.7627, 0.1717, 0.8073], ["Zr", 0.739, 0.9444, 0.5696], ["Ba", 0.9797, 0.377, 0.448], ["Ba", 0.613, 0.1881, 0.6429], ["Ba", 0.3548, 0.3501, 0.457], ["O", 0.296, 0.0133, 0.8128], ["O", 0.0947, 0.9103, 0.905], ["O", 0.6718, 0.7913, 0.5413], ["Zr", 0.6767, 0.7936, 0.3633], ["O", 0.5053, 0.3418, 0.3058], ["Ba", 0.2204, 0.1439, 0.6354], ["Zr", 0.137, 0.7994, 0.269], ["O", 0.3151, 0.5552, 0.5139], ["O", 0.8216, 0.2645, 0.0228], ["O", 0.8118, 0.0908, 0.5825], ["O", 0.412, 0.8566, 0.9719], ["O", 0.6819, 0.9492, 0.7448], ["O", 0.5432, 0.1299, 0.8811], ["Ba", 0.1667, 0.3325, 0.1718], ["Ba", 0.0327, 0.0843, 0.0161], ["O", 0.5932, 0.0195, 0.5244], ["O", 0.2521, 0.7486, 0.8903], ["O", 0.7977, 0.3143, 0.6154], ["Ba", 0.4794, 0.6717, 0.5855], ["O", 0.4369, 0.0713, 0.2332], ["O", 0.1065, 0.955, 0.623], ["O", 0.5842, 0.4638, 0.5778], ["Zr", 0.901, 0.1957, 0.6824], ["O", 0.6, 0.2092, 0.1149], ["Ba", 0.4108, 0.7294, 0.1943], ["Zr", 0.6689, 0.212, 0.9497], ["O", 0.9621, 0.3863, 0.2071], ["Zr", 0.0037, 0.8973, 0.7527], ["O", 0.4705, 0.626, 0.0278], ["O", 0.7813, 0.9316, 0.3995], ["O", 0.1752, 0.4312, 0.3636], ["Zr", 0.7921, 0.0133, 0.8459], ["O", 0.7405, 0.0309, 0.0027], ["Ba", 0.1864, 0.6058, 0.7139], ["O", 0.1315, 0.7489, 0.4423], ["Zr", 0.4468, 0.2339, 0.204], ["O", 0.3823, 0.5858, 0.7808], ["O", 0.8415, 0.645, 0.0028], ["O", 0.7785, 0.701, 0.2973], ["O", 0.8728, 0.8743, 0.6451], ["Ba", 0.5534, 0.4482, 0.0606], ["Ba", 0.8468, 0.4553, 0.9027], ["Zr", 0.4121, 0.7015, 0.8914], ["Ba", 0.4501, 0.9341, 0.4024], ["O", 0.2984, 0.2131, 0.2836], ["Ba", 0.0484, 0.7002, 0.9564], ["O", 0.7352, 0.4412, 0.1806], ["O", 0.2498, 0.0283, 0.0603], ["O", 0.1055, 0.9365, 0.349], ["Zr", 0.1882, 0.5764, 0.4176], ["Ba", 0.7368, 0.7379, 0.7978], ["O", 0.5396, 0.7, 0.3655], ["Ba", 0.9037, 0.5809, 0.2001], ["O", 0.0635, 0.5508, 0.5239]]}, "run_times": ["r²SCAN and HSE06 on the channel's crystal in our DFT code (4 atoms): 11 s on 16 vCPUs (Intel Xeon).", "melt, quench and vibrations of the glass with PET-MAD, 6 runs (96 atoms): 1,481 to 2,166 s each on 4 vCPUs (AMD EPYC).", "r²SCAN relaxation of the glass in our DFT code, 6 runs (96 atoms): 141 to 1,249 s each on 16 vCPUs (AMD EPYC, Intel Xeon).", "levels of the glass in our DFT code, once with HSE06 and twice with dielectric-dependent PBE0, 6 runs (96 atoms): 298 to 543 s each on 16 vCPUs (AMD EPYC, Intel Xeon).", "melt and quench of the insulator on the channel with PET-MAD, 10 runs (273 atoms): 632 to 1,555 s each on 16 vCPUs (AMD EPYC, Intel Xeon).", "r²SCAN relaxation of the stack in our DFT code, 10 runs (363 atoms): 518 to 1,378 s each on 16 vCPUs (AMD EPYC, Intel Xeon)."]}